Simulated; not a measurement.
{"formula": "Be3Mn4Ge3O12S", "space_group": "P-43n", "property": "altermagnetism and spin splitting", "method": {"name": "r²SCAN+U (U = 1.7 eV on Mn)", "program": "dft", "known_error": "Its classing of a given order agreed with a second analysis for all 137 antiferromagnets in our tests, and r²SCAN overstated the largest splitting by 40% in the one metal that we set against photoemission (Yang et al., arXiv:2405.12575)."}, "notes": ["These values belong to the calculated collinear order, which may well not be the real one, and another order would have others.", "The remaining notes are on the crystal's structure and ground state.", "In our tests on oxides, the gap in r²SCAN with a U missed measured ones by 0.5 eV on average, and was about as often too wide as too narrow.", "r²SCAN+U can choose the wrong magnetic order, or give one to a crystal that really has none."], "structure": {"cell": {"a": 8.458}, "sites": [["Be", "6c", 0.25, 0.5, 0], ["Mn", "8e", 0.1676, 0.1676, 0.1676], ["Ge", "6d", 0.25, 0, 0.5], ["O", "24i", 0.0916, 0.3545, 0.6346], ["S", "2a", 0, 0, 0]], "relaxed_in": "r²SCAN+U (U = 1.7 eV on Mn)", "starting_structure": "a calculated one from the Materials Project"}, "values": {"is_altermagnet": true, "largest_spin_moment_within_a_sphere_μB": 4.09, "wave_type": "g", "mean_splitting_in_the_top_1_eV_of_filled_states_eV": 0.001, "mean_splitting_in_the_bottom_1_eV_of_empty_states_eV": 0.0, "largest_splitting_in_those_filled_states_eV": 0.007, "is_clearly_below_other_sorts_of_order": false, "best_other_order_less_best_altermagnet_meV_per_magnetic_atom": null}, "ground_state": {"method": "r²SCAN+U", "program": "dft", "energy_above_hull_meV_per_atom": 0, "magnetic_order": "antiferromagnetic"}, "notes_on_the_results": {"notes": ["In the calculated order, spins are opposed in 2/3 of the Mn–Mn pairs at 4.01 Å and in 1/3 at 4.67 Å. The real crystal's pattern can be another.", "It is an altermagnet, of g-wave type. No translation or inversion takes one spin's atoms to the other's, but a twofold rotation does. So the two spins' bands are split, with a sign that changes across four surfaces through Γ. Of the orders that were searched, the best that isn't an altermagnet came out no higher than it. That compares the best order of each sort on the structure and k-points of the search's rougher runs, and so leaves out what each gains by relaxing. An order that alternates from cell to cell is no altermagnet. For each of the 5 distinct ways to double the cell, the one that is most like this order was also run, with no atom moved from this order's own relaxed structure. The lowest of those, which alternates across the (110) planes, lies within 0.5 meV per Mn of it, which is too close to rank.", "The splittings leave out spin–orbit coupling, and are between each band and the same band of the other spin at its k-point. A mean splitting is over a mesh of 251 k-points that is skewed to keep off the planes where symmetry allows no splitting. The largest splitting found in the top 1 eV of the filled states is 0.007 eV, between −0.73 and −0.72 eV from the valence top, at a point near k = (0.4, 0.2, 0). Bands are paired in order of energy, which understates a splitting where they cross. Here k is in the reciprocal axes of the conventional cell."]}, "run_times": {"this_property": ["r²SCAN+U single point with band energies (46 atoms, 5×5×5 k-mesh, bands at 125 k-points, spin-polarised): 3.2 min on 16 vCPUs (AMD EPYC).", "r²SCAN+U single point, 6 runs (spin-polarised): from 23 s (46 atoms, 32 k-points) to 2.0 min (92 atoms, 16 k-points) on 16 vCPUs (AMD EPYC), summing to 5.6 min.", "Together these used 2.3 vCPU-hours."]}}